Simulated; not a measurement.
{"formula": "Cs2MgU2Se6", "space_group": "C2/m", "property": "electric field gradients and quadrupole couplings", "method": {"name": "r²SCAN+rVV10", "program": "dft", "known_error": "In our tests on 74 crystals, none a known magnet or with a U, 83 quadrupole couplings lay typically 10% from the measured ones, but small ones can be far off, and in four salts with nearly degenerate d orbitals Fe's Mössbauer splittings were mostly 1.6 to 3 times too large."}, "notes": ["The gradients are for atoms at rest. Vzz is the tensor's principal value of largest size. A coupling is the size of eQVzz/h, for the isotope's tabulated quadrupole moment Q (Stone, IAEA, INDC(NDS)-0833, 2021). A site's number counts its element's sites in the structure's order.", "Spin–orbit coupling is left out, which can move the gradients at and beside U. In our tests it moved some heavy elements' by next to nothing, and Bi's in Bi₂Se₃ by over half.", "The gradients are those of the magnetic state, whose order, uneven filling of the orbitals or slight distortion can give a site a gradient or an asymmetry that the structure's symmetry forbids. Where it makes a site's atoms differ, the largest is given. An NQR line leaves out the hyperfine field of that order, which would split it.", "The remaining notes are on the crystal's structure and ground state.", "A partly filled 5f shell has several states in r²SCAN, and a calculation can end in one that is up to 0.1 eV per atom above the lowest, with another gap and another ranking of the magnetic orders.", "The ground state's moments on uranium are the spins alone, without the orbital moments that spin–orbit coupling brings. The real moments on uranium, and their order, may be quite different, or they may vanish.", "r²SCAN puts the filled 5f levels of uranium too high and the empty ones too low, which can close a gap, and then makes its magnetic order unreliable.", "The ground state's two gaps alone don't show whether spin–orbit coupling has inverted the bands.", "r²SCAN+rVV10 can give a metal moments that are too large, or that the real one lacks, and can choose the wrong order."], "caution": "Some of these results are doubtful; see the notes after them.", "values": {"sites": {"Cs": {"Vzz_1e21_V_per_m2": -12.4, "asymmetry": 0.04, "isotope": "133Cs", "quadrupole_coupling_size_MHz": 1.03, "highest_NQR_line_MHz": 0.22}, "Mg": {"Vzz_1e21_V_per_m2": -0.16, "asymmetry": 0.47, "Vzz_axis": "towards a neighbouring Se", "isotope": "25Mg", "quadrupole_coupling_size_MHz": 0.754, "highest_NQR_line_MHz": 0.217}, "U": {"Vzz_1e21_V_per_m2": null}, "Se1": {"Vzz_1e21_V_per_m2": 3.75, "asymmetry": 0.13}, "Se2": {"Vzz_1e21_V_per_m2": 3.61, "asymmetry": 0.33}}}, "structure": {"cell": {"a": 7.128, "b": 12.305, "c": 8.808, "beta": 105.49}, "sites": [["Cs", "4g", 0, 0.1651, 0], ["Mg", "2c", 0, 0, 0.5], ["U", "4h", 0, 0.3335, 0.5], ["Se", "4i", 0.2712, 0, 0.3199], ["Se", "8j", 0.2266, 0.1661, 0.6825]], "relaxed_in": "r²SCAN+rVV10", "starting_structure": "a calculated one from the Alexandria database"}, "ground_state": {"method": "r²SCAN+rVV10", "program": "dft", "energy_above_hull_meV_per_atom": 18, "magnetic_order": "ferromagnetic", "kind_of_order_is_decided_in_this_method": false}, "notes_on_the_results": {"notes": ["In 10²¹ V/m², Vzz comes out as +7.03 (asymmetry 0.16) at U. That isn't given as a value, since the f shell may be partly filled, and this calculation can't be relied on for which of its orbitals are filled.", "At Cs, Se1 and Se2, a coarser mesh of k-points may change the gradient by up to a quarter, or by 0.04 × 10²¹ V/m² where it is small.", "The remaining notes are on the crystal's structure and ground state.", "The magnetic order is undecided, since the lowest states are too close to rank with confidence."]}, "run_times": {"this_property": ["r²SCAN+rVV10 single point with electric field gradients, 2 runs (11 atoms, spin-polarised): 45 s (245 k-points) and 3.2 min (504 k-points) on 16 vCPUs."]}}